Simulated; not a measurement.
{"material": "amorphous Si₄₅H₄₀N₁₅ at 2.065 g/cm³", "nominal_atomic_percent": {"H": 40.0, "N": 15.0, "Si": 45.0}, "how_its_cells_were_made": "Learned potentials (NEPs) cooled 6 melts of about 140 atoms (starting temperature 2700 to 3100 K) at 5.9 to 27 K/ps, at the stated density. Of several coolings of each, the amorphous one of lowest energy was annealed by the learned potential PET-MAD. The amorphous ones were 3 from NEP89 and 3 from the NEP fitted to PBEsol. VASP, in r²SCAN+rVV10 without spin, then relaxed each glass's atoms at 0 K. Springs hindered gas molecules from forming while it was hot. The density is an input. So fast a quench leaves far more dangling bonds than a real film has, and the composition may really crystallise or unmix.", "cell": "Number 6 of 6. One cell's values scatter about the glass's.", "atoms_in_the_cell": {"H": 57, "N": 21, "Si": 64}, "structure": {"method": "A learned potential's quench, last relaxed in r²SCAN+rVV10 by our DFT code.", "cubic_cell_side_angstrom": 12.0, "positions_angstrom": {"H": [[1.83, 2.36, 6.79], [6.75, 6.56, 0.07], [3.27, 9.58, 0.73], [8.94, 4.05, 4.26], [10.52, 5.39, 5.34], [0.81, 5.39, 2.94], [7.88, 6.13, 9.62], [0.17, 5.65, 7.82], [10.64, 7.47, 4.48], [10.02, 10.07, 11.21], [10.14, 0.36, 9.52], [8.32, 10.91, 3.61], [9.27, 3.49, 1.8], [7.6, 8.33, 1.35], [3.96, 9.29, 7.44], [7.12, 11.92, 8.68], [9.33, 5.76, 11.45], [1.47, 0.26, 8.21], [11.45, 2.67, 8.24], [0.06, 0.12, 2.81], [9.96, 11.02, 2.31], [9.83, 9.17, 0.95], [2.44, 6.63, 1.85], [10.03, 2.83, 3.05], [4.32, 3.07, 7.8], [8.12, 4.38, 2.34], [2.77, 7.34, 8.39], [2.57, 8.16, 10.4], [0.72, 2.59, 1.9], [8.69, 1.94, 8.46], [1.97, 5.67, 6.62], [8.17, 8.6, 11.08], [5.83, 7.96, 11.36], [9.01, 8.87, 3.16], [2.22, 2.33, 8.77], [4.17, 7.37, 0.36], [8.39, 5.99, 7.49], [2.4, 4.66, 3.07], [11.92, 10.03, 1.62], [1.11, 3.97, 5.13], [8.0, 4.42, 6.35], [3.32, 3.8, 5.74], [10.27, 8.11, 11.05], [11.12, 8.48, 3.05], [5.96, 2.16, 9.71], [3.47, 1.04, 9.49], [10.39, 11.55, 0.72], [1.29, 11.14, 0.9], [2.58, 2.72, 11.28], [5.15, 1.07, 7.85], [10.52, 3.79, 6.15], [2.37, 7.32, 5.03], [6.88, 0.92, 2.31], [2.68, 1.16, 1.04], [8.15, 11.11, 1.22], [2.03, 4.36, 7.63], [6.41, 4.2, 8.44]], "N": [[5.17, 4.43, 10.78], [9.53, 6.61, 1.71], [0.45, 2.39, 0.94], [0.49, 9.64, 10.85], [0.2, 6.79, 10.23], [2.88, 10.62, 9.71], [6.56, 2.95, 0.75], [8.44, 1.09, 11.47], [11.87, 5.77, 3.04], [0.76, 4.15, 9.91], [0.07, 7.58, 0.88], [10.77, 2.54, 10.77], [7.91, 3.7, 10.5], [2.53, 5.57, 11.41], [10.21, 4.88, 9.22], [1.26, 0.55, 10.84], [9.5, 3.24, 0.85], [11.68, 4.96, 0.32], [6.97, 5.68, 0.54], [10.95, 11.93, 11.97], [4.38, 4.95, 1.38]], "Si": [[0.91, 8.76, 7.55], [4.75, 6.46, 4.29], [4.59, 3.81, 6.53], [7.03, 6.41, 3.86], [11.23, 3.49, 9.45], [3.36, 11.51, 5.55], [7.58, 11.16, 4.88], [5.27, 9.91, 7.09], [7.68, 4.47, 4.9], [1.29, 10.29, 5.79], [7.71, 1.41, 5.25], [10.71, 11.79, 3.33], [2.81, 11.32, 3.12], [8.69, 9.92, 10.64], [2.16, 3.78, 8.98], [2.24, 0.22, 9.48], [11.26, 6.22, 8.84], [9.19, 11.14, 6.67], [10.09, 0.95, 10.88], [1.98, 9.28, 3.78], [10.62, 8.17, 7.77], [11.71, 8.11, 11.25], [10.81, 2.35, 5.91], [5.66, 11.78, 8.35], [9.1, 1.4, 7.13], [8.11, 2.73, 11.92], [4.26, 10.21, 1.67], [11.12, 3.29, 0.3], [8.01, 5.77, 1.9], [0.84, 5.41, 11.07], [11.57, 6.19, 4.69], [11.21, 6.18, 1.47], [3.68, 5.06, 10.15], [5.74, 4.48, 0.42], [6.02, 2.87, 4.96], [8.81, 5.15, 10.22], [7.22, 6.8, 7.1], [5.06, 6.09, 6.7], [11.01, 10.57, 5.28], [5.39, 8.49, 10.03], [5.91, 9.61, 4.95], [1.83, 9.26, 9.76], [5.78, 1.6, 1.55], [6.35, 3.59, 9.79], [3.35, 6.21, 0.76], [4.14, 6.88, 8.75], [4.29, 8.69, 3.52], [4.46, 2.38, 3.34], [7.7, 8.07, 5.24], [6.86, 8.65, 8.32], [9.97, 8.5, 5.55], [0.29, 8.72, 2.19], [1.38, 6.91, 6.08], [5.34, 11.67, 0.19], [3.9, 4.6, 3.02], [0.48, 11.22, 11.67], [9.7, 1.75, 3.99], [1.1, 2.51, 5.52], [9.02, 8.3, 1.8], [2.62, 1.27, 4.25], [4.57, 10.72, 10.14], [7.65, 11.57, 11.88], [8.94, 9.63, 8.4], [1.76, 1.73, 0.03]]}}, "density": {"method": "It's an input.", "g_per_cm3": 2.07}, "pressure": {"method": "The static pressure at that density, in r²SCAN+rVV10 by our DFT code.", "known_error": "It was within 1.5 GPa of VASP's in 19 films. It depends on the quench, and isn't a prediction of a deposited film's stress.", "gpa": 3.2}, "thermal_conductivity": {"method": "Calculated by the harmonic theory of Allen and Feldman, in r²SCAN+rVV10 without spin, by our plane-wave PAW DFT code. That relaxed the cell's atoms again at its volume, to 0.003 eV/Å, and found its force constants by perturbation theory, at 500 eV and the k-point (¼, ¼, ¼). They were interpolated to 4×4×4 wavevectors, with the long-ranged forces of the Born charges. A mode's diffusivity sums its couplings to the others by the heat flux, and we gave that sum's delta function a Gaussian's standard deviation of 1.3 meV, which is four spacings of the lower half of the modes. The modes have Bose–Einstein statistics, and the structure is frozen at every temperature. Anharmonicity, the long free paths of sound waves, any electrons' heat and a film's interfaces are left out.", "known_error": "It failed its check, and can read far too low. For 17 films of silicon nitride, silicon and carbon at room temperature, it gave a median 0.7 of the measured value, and 0.4 to 1.0 for eight in ten. It told them apart no better than one constant does. Hydrogenated silicon came out at a third of the measured value, and a bulk diamond-like carbon at under a tenth. Three carbon films read 0.8 to 1.5 at room temperature, and 0.4 to 0.9 at 100 K.", "at_300_k_w_per_m_k": 0.579, "along_x_y_and_z_at_300_k_w_per_m_k": [0.62, 0.601, 0.517], "by_temperature_w_per_m_k": {"100 K": 0.319, "150 K": 0.424, "200 K": 0.494, "250 K": 0.543, "300 K": 0.579, "400 K": 0.626, "500 K": 0.654, "600 K": 0.671}}, "dielectric_response": {"method": "Perturbation theory in r²SCAN+rVV10 by our DFT code, on a shifted 2×2×2 mesh, with the ions' part from the harmonic modes at Γ. One soft mode can dominate that part in a cell.", "known_error": "These weren't checked against measurements, and defect levels in a quenched cell's gap can inflate them. In 16 cells the electronic constant was a median 7% above that of a method in VASP, and the static one 11%.", "electronic_dielectric_constant": 7.05, "static_dielectric_constant": 9.71, "mean_born_charges_e": {"H": -0.47, "N": -2.7, "Si": 1.3}}, "run_times": ["r²SCAN+rVV10 relaxation, perturbation theory with a field and Allen–Feldman sums in our DFT code (142 atoms): 1,951 s on 16 vCPUs (AMD EPYC)."]}